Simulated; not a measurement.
{"formula": "K2TlLaF8", "space_group": "P2/m", "property": "Bader charges", "method": {"name": "r²SCAN, with Bader's analysis of the density", "program": "our DFT code", "known_error": "In our tests on over 100 crystals, our DFT code's and VASP's mean charges of an element differed by 0.01 e in the median, and by about 0.3 e at most, in perchlorates, where our DFT code's match a calculation with all the electrons."}, "notes": ["Sites are numbered by element in the order of the structure's list, and are given only where an element's atoms differ by 0.05 e or more.", "A Bader charge is not an oxidation state: in a salt it's usually smaller, and in an alloy it also counts how the atoms share the space.", "Our own script averages the atoms' charges, and gives any maximum of the density on a bond between two like atoms of a non-metal or metalloid to those atoms.", "The values leave out spin–orbit coupling.", "The remaining notes are on the crystal's structure and ground state.", "The gap of a halide in r²SCAN is typically 25 to 35% too narrow, by our tests."], "values": {"mean_charges_e": {"K": 0.9, "Tl": 1.96, "La": 2.37, "F": -0.77}, "charges_of_unlike_sites_e": {"F1": -0.73, "F2": -0.81, "F3": -0.76}, "mean_basin_volumes_Å3": {"K": 18.2, "Tl": 14.8, "La": 18.1, "F": 14.8}}, "structure": {"cell": {"a": 3.96, "b": 7.904, "c": 6.179, "beta": 90.94}, "sites": [["K", "2i", 0, 0.2382, 0], ["Tl", "1g", 0.5, 0, 0.5], ["La", "1h", 0.5, 0.5, 0.5], ["F", "2m", 0.0157, 0, 0.2977], ["F", "2n", 0.0019, 0.5, 0.7225], ["F", "4o", 0.4906, 0.237, 0.7098]], "relaxed_in": "r²SCAN", "starting_structure": "a calculated one from the Alexandria database"}, "ground_state": {"method": "r²SCAN", "program": "our DFT code", "energy_above_hull_meV_per_atom": 47, "magnetic_order": "none"}, "notes_on_the_results": {"notes": ["The basins leave out 3% of the cell, where the density is under 0.001 electrons per bohr³."]}, "run_times": {"this_property": ["Our DFT code, r²SCAN single point with Bader charges (12 atoms, 192 k-points): 34 s on 4 vCPUs (Intel Xeon)."]}}